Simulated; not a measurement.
{"formula": "ZnRuO4", "space_group": "P2/c", "property": "surface energy and work function", "of": {"face": "(1 1 0)", "termination": "O, with O at 1.06 Å beneath it as cut"}, "method": {"name": "r²SCAN on a slab", "program": "dft", "known_error": "In our r²SCAN tests on four faces of Fe and Ni, work functions were 0.25 to 1.0 eV too low, and Fe's mean surface energy matched measurement; other magnets' are untested."}, "notes": ["The slab was started in the crystal's magnetic order, and no other was tried at the face.", "The surface stress is rough: in our test on one face of a metal, it went from 0.8 to 1.9 N/m with the mesh and the thickness.", "The moments are sizes, for each element's outermost atoms, however deep those lie. Each is within a sphere whose radius is about 0.4 of its atom's shortest bond, so a change in that bond at the face changes the value by that alone.", "The cut isn't flat, but goes round some atoms.", "The cut breaks 16.6 Zn–O (2.01 to 2.15 Å) bonds per nm², for the two new faces together.", "The slab is bare and stoichiometric. A learned potential (PET-OMat) chose its cut and starting positions, from which r²SCAN relaxed it, with its middle held. A reconstruction may have been missed, and no other thickness was tried.", "The remaining notes are on the crystal's structure and ground state.", "r²SCAN can choose the wrong magnetic order, or give one to a crystal that really has none."], "caution": "The crystal's structure or ground state is in some doubt; see the notes after the results.", "structure": {"cell": {"a": 4.575, "b": 5.546, "c": 5.027, "beta": 92.31}, "sites": [["Zn", "2e", 0, 0.1709, 0.25], ["Ru", "2f", 0.5, 0.6625, 0.25], ["O", "4g", 0.2374, 0.1314, 0.6033], ["O", "4g", 0.2838, 0.3869, 0.0706]], "relaxed_in": "r²SCAN", "starting_structure": "a calculated one from the Open Quantum Materials Database", "slab": {"atoms": 72, "thickness_A": 10.6, "surface_cell": {"a": 7.2, "b": 10.05, "gamma": 91.6}}}, "values": {"surface_energy_J_per_m2": 0.66, "work_function_eV": 6.34, "tensile_surface_stress_averaged_over_directions_N_per_m": 1.4, "outer_atoms_move_out_from_slab_middle_A": {"O": 0.12}, "moment_within_spheres_of_topmost_atoms_μB": {"Ru": 0.28}, "their_moment_within_spheres_in_the_crystal_μB": {"Ru": 0.8}}, "ground_state": {"method": "r²SCAN", "program": "dft", "energy_above_hull_meV_per_atom": 45, "magnetic_order": "antiferromagnetic"}, "notes_on_the_results": {"notes": ["Another cut of this face gives 0.63 J/m².", "The remaining notes are on the crystal's structure and ground state.", "In its magnetic order, a distortion strains the crystal by up to 0.2% and shifts atoms by up to 0.01 Å, which is averaged out in the structure that is given.", "Without a U, the gap in r²SCAN of a compound with moments on an open d shell can be several times too narrow.", "The ground state leaves out spin–orbit coupling, which is strong on Ru, and can change or remove the moments, and with them the order and any gap."]}, "run_times": {"this_property": ["The learned potential PET-OMat, first guess at the structure, which DFT may not use (24 atoms): 8 s on 4 vCPUs (Intel Xeon).", "The learned potential PET-OMat, screening and relaxations of candidate slabs, 4 runs: from 2.3 min (at most 96 atoms, 1 face) to 8.3 min (at most 96 atoms, 12 faces) on 16 vCPUs (AMD EPYC), summing to 17 min.", "r²SCAN relaxation in a fixed cell, 5 runs (spin-polarised, cell with vacuum): from 2.2 min (48 atoms, 56 k-points, 7 steps) to 4.1 min (72 atoms, 20 k-points, 9 steps) on 16 vCPUs (AMD EPYC), summing to 16 min.", "r²SCAN single point, 6 runs (spin-polarised): from 1.9 min (48 atoms, 72 k-points, cell with vacuum) to 4.6 min (72 atoms, 48 k-points, cell with vacuum) on 16 vCPUs (AMD EPYC), summing to 20 min.", "r²SCAN single point, 2 runs (24 atoms, spin-polarised): 79 s (912 k-points) and 1.7 min (864 k-points) on 16 vCPUs.", "Together these used 15 vCPU-hours.", "These runs were for 5 cuts of its faces together."]}}